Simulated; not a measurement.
{"formula": "C7H14N4O5S", "space_group": "P1", "property": "refractive index and optical absorption", "method": {"name": "r²SCAN+rVV10 by independent particles, moved to HSE06's gap, without excitons, local fields, phonons or spin–orbit coupling", "program": "dft", "known_error": "In our tests on three crystals of molecules or rare-gas atoms the refractive index was 6 to 9% too high, partly because their relaxed cells are denser than the measured ones."}, "notes": ["Local fields, which are strong in a molecule or a molecular ion, would lower the index most along its bonds, and can halve the birefringence, though they hardly changed a carbonate's.", "The onsets rest on HSE06's gap, which is too narrow in such crystals, and leave out excitons, which lower a real edge and so take back much of that error, or reverse it. In our two tests, that gap lay 0.3 and 0.4 eV above the measured edge of absorption.", "Coordinates of k are in the reciprocal axes of the conventional cell.", "The remaining notes are on the crystal's structure and ground state.", "In a crystal of molecules, the gap in r²SCAN+rVV10 was typically 35 to 45% narrower than by G₀W₀ in our tests."], "structure": {"cell": {"a": 4.76, "b": 5.269, "c": 10.508, "alpha": 101.94, "beta": 92.39, "gamma": 89.27}, "sites": [["C", "1a", 0, 0, 0], ["C", "1a", 0.0091, 0.9647, 0.2392], ["C", "1a", 0.1944, 0.1923, 0.2931], ["C", "1a", 0.493, 0.4402, 0.4336], ["C", "1a", 0.8118, 0.0533, 0.8874], ["C", "1a", 0.8287, 0.9901, 0.1186], ["C", "1a", 0.9757, 0.0722, 0.7691], ["H", "1a", 0.0937, 0.8937, 0.7351], ["H", "1a", 0.0848, 0.4397, 0.8372], ["H", "1a", 0.1439, 0.7929, 0.212], ["H", "1a", 0.154, 0.1563, 0.0264], ["H", "1a", 0.2434, 0.2035, 0.5943], ["H", "1a", 0.3208, 0.7633, 1.004], ["H", "1a", 0.4458, 0.9695, 0.517], ["H", "1a", 0.4898, 0.287, 0.8803], ["H", "1a", 0.5779, 0.6627, 0.2953], ["H", "1a", 0.6611, 0.8932, 0.8577], ["H", "1a", 0.6988, 0.1642, 0.1408], ["H", "1a", 0.7339, 0.6211, 0.0421], ["H", "1a", 0.827, 0.1022, 0.6912], ["H", "1a", 0.9407, 0.925, 0.416], ["O", "1a", 0.1375, 0.7578, 0.9569], ["O", "1a", 0.1753, 0.2788, 0.7946], ["O", "1a", 0.6396, 0.7752, 0.0909], ["O", "1a", 0.6669, 0.2908, 0.9327], ["O", "1a", 0.8241, 0.9254, 0.3363], ["N", "1a", 0.2698, 0.0792, 0.5067], ["N", "1a", 0.2798, 0.368, 0.2326], ["N", "1a", 0.3171, 0.2301, 0.4158], ["N", "1a", 0.4617, 0.5181, 0.3198], ["S", "1a", 0.6906, 0.5651, 0.5661]], "relaxed_in": "r²SCAN+rVV10", "starting_structure": "a measured one from the Crystallography Open Database"}, "values": {"refractive_index_at_long_wavelengths": 1.71, "electronic_permittivity": 2.94, "refractive_index_at_589_nm": 1.74, "refractive_index_at_589_nm_by_polarisation": {"at 38° from a": 1.62, "at 33° from b": 1.74, "at 48° from c": 1.86}, "birefringence_at_long_wavelengths": 0.215, "birefringence_at_589_nm": 0.241, "abbe_number": 36, "onset_of_direct_absorption_at_1_per_μm_eV": 5.04, "onset_above_band_gap_eV": 0.18, "onset_of_direct_absorption_at_10_per_μm_eV": 5.09, "direct_absorption_at_589_nm_per_μm": 0, "efficiency_of_an_ideal_solar_cell_0.5_μm_thick_by_direct_absorption_percent": 0.0}, "ground_state": {"method": "r²SCAN+rVV10", "program": "dft", "energy_above_hull_meV_per_atom": 248, "magnetic_order": "none"}, "notes_on_the_results": {"notes": ["Every transition is moved up by 0.88 eV, which makes the least direct gap 5.04 eV, as in HSE06. The band gap in HSE06 is 4.86 eV, and without phonons nothing is absorbed between the two.", "The transition across r²SCAN+rVV10's least direct gap, at the zone-boundary point k = (0, 0.5, 0), is weak: its Kane energy 2|p|²/m is 0.58 eV, as a mean over polarisations. The first transition at that point whose mean Kane energy is 1 eV or more lies 0.50 eV higher. But absorption is strong just above that gap, so the transition across the least direct gap doesn't describe the edge.", "Some polarisation reaches 1 per μm at 5.04 eV, and at 5.16 eV all of them do, a spread of 0.12 eV. The first polarisation lies at 30° from c and the last at 33° from a, 82° apart.", "Up to 12 eV, the mean ε₂, smoothed by 0.1 eV, has peaks of 3.2 at 5.5 eV and 1.9 at 7.6 eV."]}, "run_times": {"this_property": ["HSE06 single point with band energies (31 atoms, 24 k-points, bands at 5 k-points): 24 s on 16 vCPUs (AMD EPYC).", "r²SCAN+rVV10 single point with independent-particle optics (31 atoms, 72 k-points, 117 bands, k·p interpolation between the k-points): 45 s on 16 vCPUs (Intel Xeon).", "r²SCAN+rVV10 single point with independent-particle optics (31 atoms, 72 k-points, 1 k-point for the optics, 45 empty bands): 20 s on 16 vCPUs (AMD EPYC).", "Together these used 24 vCPU-minutes."]}}